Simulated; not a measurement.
{"formula": "AgAlS2", "space_group": "I-42d", "property": "point defect", "of": {"defect": "Al on S's site"}, "method": {"name": "r²SCAN supercell at one k-point, searched from several starting structures in PBEsol, corrected for its size, and set against HSE06's band edges", "program": "VASP 6.6.1, with our DFT code for the band edges and the permittivity, and pydefect 0.10.1 for the correction", "known_error": "This sort of defect wasn't checked systematically, but donors' levels deeper than 0.1 eV were 0.4 eV from measured ones on average, and anion vacancies' 0.6 eV; formation energies were 0.5 eV off for Schottky and Frenkel pairs, nearly all in halides, and a like calculation of neutral oxygen vacancies was 0.8 eV off."}, "notes": ["Charges from +3 to −3 were calculated, in a supercell of 48 atoms whose images lie 10.4 Å apart. There, at one mean-value k-point, away from Γ, VASP relaxed 21 defect structures with PBEsol, and then, with r²SCAN, the best at each charge that the defect held. A relaxation stops, often at its first step in the second functional, once it is predicted to gain under 4 meV more in the first or 8 meV in the second, and that gain is counted. One that runs out of steps may have up to 50 meV left. The size correction (after Kumagai and Oba) uses a static permittivity of 7.5 to 7.7 by axis.", "The remaining notes are on the crystal's structure and ground state.", "r²SCAN puts Cu's and Ag's filled d levels too high, so such a compound's gap is typically 0.6 to 1.1 eV too narrow, and can close."], "caution": "Some of these results are doubtful; see the notes after them.", "structure": {"cell": {"a": 5.732, "c": 10.34}, "sites": [["Ag", "4a", 0, 0, 0], ["Al", "4b", 0, 0, 0.5], ["S", "8d", 0.2953, 0.25, 0.125]], "relaxed_in": "r²SCAN", "starting_structure": "a measured one from the Crystallography Open Database"}, "values": {"host_band_gap_eV": 3.15, "stable_charges": [3, 2, 1, 0, -1], "further_charges_may_be_stable": true, "transition_levels": [{"charges": "+3/+2", "above_valence_band_eV": 0.8, "below_conduction_band_eV": 2.35}, {"charges": "+2/+1", "above_valence_band_eV": 0.83, "below_conduction_band_eV": 2.33}, {"charges": "+1/0", "above_valence_band_eV": 1.79, "below_conduction_band_eV": 1.36}, {"charges": "0/-1", "above_valence_band_eV": 2.29, "below_conduction_band_eV": 0.86}], "formation_energy_with_fermi_level_at_valence_band_top_eV": {"+3": 1.9, "+2": 2.7, "+1": 3.52, "0": 5.32, "-1": 7.61, "-2": 11.12}, "formation_energy_with_fermi_level_in_mid_gap_eV": 5.1, "growth_for_these_energies": {"favours_the_defect": "most", "chemical_potentials_from_elements_at_0_K_eV": {"Al": -1.49, "S": -1.08}, "in_equilibrium_with": ["elemental Ag", "solid Al₂S₃ from the Materials Project"]}, "opposite_growth": {"chemical_potentials_from_elements_at_0_K_eV": {"Al": -3.41, "S": 0.0}, "in_equilibrium_with": ["elemental S", "solid AgS₂ (structure by analogy)"], "adds_to_formation_energy_eV": 3.01}, "unpaired_electrons": {"+3": 0, "+2": 1, "+1": 0, "0": 1, "-1": 0}, "capture_of_a_carrier": {"charge_before": 0, "captures": "hole", "zero_phonon_line_eV": 1.79, "relaxation_energy_eV": 0.33, "mean_phonon_energy_meV": 32, "huang_rhys_factor": 10.3, "classical_barrier_to_nonradiative_capture_eV": 1.6, "emission_peak_if_radiative_eV": 1.46, "emission_width_at_300_K_eV": 0.33}}, "ground_state": {"method": "r²SCAN", "program": "our DFT code", "energy_above_hull_meV_per_atom": 0, "magnetic_order": "none"}, "notes_on_the_results": {"notes": ["Aligned by the mean electrostatic potential, HSE06's valence-band top lies 0.56 eV below r²SCAN's, and its conduction-band bottom 0.11 eV above r²SCAN's, whose gap is 2.48 eV with the supercell's settings. Unless it is said below, a deep level stays put while those edges move, so its depth changes by that edge's shift.", "At a charge of −1, it has 2 Al at 2.45 Å and 2 Ag at 2.47 to 2.50 Å, where S had 2 Al at 2.26 Å and 2 Ag at 2.57 Å, and one Ag atom has moved 0.8 Å off its site. At a charge of 0, with one unpaired electron and 52% of the atoms' spin on one Ag and one Al, it has 2 Ag at 2.45 to 2.52 Å, 2 Al at 2.50 to 2.96 Å and 1 S at 2.95 Å, where S had 2 Al at 2.26 Å and 2 Ag at 2.57 Å, and lies 0.8 Å off the site, and one Ag atom has moved 1.2 Å off its site. At a charge of +1, it has 2 Ag at 2.41 to 2.67 Å, 1 Al at 2.56 Å and 1 S at 2.63 Å, where S had 2 Al at 2.26 Å and 2 Ag at 2.57 Å, and lies 1.0 Å off the site, and one Ag atom has moved 1.3 Å off its site. At a charge of +2, with one unpaired electron and 63% of the atoms' spin on one Ag, two S and two Al, it has 1 S at 2.41 Å, 2 Ag at 2.47 to 2.63 Å and 1 Al at 2.71 Å, where S had 2 Al at 2.26 Å and 2 Ag at 2.57 Å, and lies 1.4 Å off the site, and one Ag atom has moved 1.3 Å off its site. At a charge of +3, it has 2 S at 2.37 to 2.55 Å, 1 Al at 2.65 Å and 2 Ag at 2.68 to 2.75 Å, where S had 2 Al at 2.26 Å and 2 Ag at 2.57 Å, and lies 1.7 Å off the site, and one Al atom has moved 1.0 Å away from the defect's site.", "At a charge of 0 the defect can capture a hole from the valence-band top, which frees 1.79 eV. The atoms then move, by 3.5 amu^½ Å in mass-weighted distance, and give 0.33 eV to phonons, so the emission peaks at 1.46 eV. Of that relaxation, 0.11 eV is the correction for the cell's size, mostly for the ions' polarisation beyond it. The motion and its forces are only those within the cell. By the forces that set off that motion, the phonons' mean energy is 32 meV, and so the Huang–Rhys factor is 10. That makes the band 0.24 eV wide at half its height in the cold, and 0.33 eV at 300 K. The two states' parabolas cross 1.6 eV up, which is the classical barrier to capture without light. Any error in HSE06's gap passes into these energies. Stiff modes rule the phonons' mean energy, so the Huang–Rhys factor is a lower bound. In our tests in GaN, this method's emission peaks were 0.15 to 0.9 eV too low.", "With the Fermi level at the valence-band top, the formation energy is 15.50 eV at a charge of −3. By these runs that charge is never stable, and in a larger cell the defect may not keep it.", "The size correction reaches 1.9 eV, so the energy at a charge of +3 is less sure. The charge +2 is stable by only 0.01 eV, which is within this method's error, so it may not be stable at all. No charge more positive than +3 was calculated, though it may reach one, so a level may be missing, and the formation energy too high. Only the nearest neighbours are listed, so longer bonds may be left out. HSE06 often makes so wide a gap too narrow, by a few tenths of an eV or, in the widest, by over 2 eV, so levels may lie further from one edge or both than is given, and one just inside the true gap may be missed. The edges' error also passes into the formation energies of charged states, and of those with a shallow or localised carrier."]}, "run_times": {"this_property": ["Our DFT code, r²SCAN single point (8 atoms, 75 k-points): 3 s on 4 vCPUs (AMD EPYC).", "Our DFT code, HSE06 single point with band energies (8 atoms, 75 k-points, bands at 2 k-points): 19 s on 16 vCPUs (AMD EPYC).", "Our DFT code, r²SCAN single point with band energies (8 atoms, 5×5×5 k-mesh, bands at 4 k-points): 4 s on 4 vCPUs (AMD EPYC).", "Our DFT code, r²SCAN DFPT Γ-point phonons, permittivity and Born charges with their ground state (8 atoms, 5×5×5 k-mesh, 5×5×5 k-mesh for the density and further k-points of its own for the field's response): 40 s on 16 vCPUs (Intel Xeon).", "pydefect, finite-size charge corrections, 26 runs: 1 to 2 s each on 4 vCPUs (AMD EPYC), summing to 51 s.", "Its runs, timed or not, include those on the perfect crystal, and any on an element, but not those behind its hull of competing phases."]}}